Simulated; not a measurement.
{"formula": "VIr2Pd", "space_group": "Amm2", "property": "orbital make-up of the electronic states", "method": {"name": "r²SCAN, with Löwdin's projections of the states", "program": "our DFT code", "known_error": "In our tests on 61 crystals, our DFT code and VASP agreed within 0.05 eV on a centre and 1 point on a share nine times in ten, but another choice of orbitals often changes a share by 10 to 60% of itself, and typically moves a centre by 0.1 eV, or by 0.3 for an early metal's d and 0.7 for a metal's p."}, "notes": ["Our DFT code projects the states on free atoms' orbitals, made orthogonal by Löwdin's method, and our own script averages over energy, so counts and shares are approximate.", "A shell's centre is the mean energy of the middle 80% of its filled states, over all its element's atoms, and its marks are the means around their 10% and 90% points. Its count includes its share of the bonds, so a formally empty shell has one too.", "Energies are from the Fermi level, and states are counted down to −12 eV, or −17 for V 3d. A shell may have gaps between its marks, so its centre is a mean and needn't be a level. Weight in a distant band can pull a mark far out, and the centre too.", "Densities of states are of both spins, and are converged to about 5%, except beside narrow peaks and in dips. Those at the Fermi level are averaged over about 0.1 eV, so beside a steep edge they take in its tail.", "The rest of the states lies in shells that aren't named, such as most elements' outer s, or in no orbital, as between the atoms. Most metals' empty p shells aren't projected on, so their neighbours' counts and shares take in part of that weight.", "These states are calculated without spin–orbit coupling, which would split Ir 5d."], "caution": "The crystal's structure or ground state is in some doubt; see the notes after the results.", "structure": {"cell": {"a": 4.334, "b": 5.423, "c": 9.479}, "sites": [["V", "2a", 0, 0, 0], ["V", "2b", 0.5, 0, 0.3452], ["Ir", "2a", 0, 0, 0.5052], ["Ir", "2b", 0.5, 0, 0.8403], ["Ir", "4d", 0, 0.2496, 0.7587], ["Pd", "4e", 0.5, 0.2463, 0.0917]], "relaxed_in": "r²SCAN", "starting_structure": "a calculated one from the Open Quantum Materials Database"}, "values": {"filled_shells": {"V 3d": {"electrons_per_atom": 3.8, "centre_eV": -2.51, "lower_mark_eV": -5.8, "upper_mark_eV": -0.6}, "Ir 5d": {"electrons_per_atom": 7.9, "centre_eV": -3.7, "lower_mark_eV": -6.3, "upper_mark_eV": -1.1}, "Pd 4d": {"electrons_per_atom": 9.1, "centre_eV": -4.04, "lower_mark_eV": -6.2, "upper_mark_eV": -1.6}}, "states_at_the_fermi_level_per_eV_per_atom": 0.67, "mean_states_per_eV_per_atom_in_ranges_from_the_fermi_level": {"−1.5 to 0 eV": 0.85, "−0.3 to 0 eV": 0.46, "0 to 0.3 eV": 0.72, "0 to 1.5 eV": 1.22}, "shares_at_the_fermi_level_percent": {"Ir 5d": 42, "V 3d": 32, "Pd 4d": 17, "the rest": 9}, "states_at_the_fermi_level_per_eV_per_atom_of_its_element": {"V 3d": 0.86, "Ir 5d": 0.57, "Pd 4d": 0.46}}, "ground_state": {"method": "r²SCAN", "program": "our DFT code", "energy_above_hull_meV_per_atom": 82, "magnetic_order": "ferromagnetic", "kind_of_order_is_decided_in_this_method": false}, "notes_on_the_results": {"notes": ["Within 1.5 eV of the Fermi level the density of states, per eV and atom and averaged over about 0.1 eV, is highest (1.56) at +1.15 eV. Within 1.5 eV of the Fermi level it is lowest (0.40) at −0.20 eV.", "The remaining notes are on the crystal's structure and ground state.", "The magnetic order is undecided, since the lowest states are too close to rank with confidence. DFT often gives a metal weak moments that the real one lacks, so this one's may not be real."]}, "run_times": {"this_property": ["Our DFT code, r²SCAN single point with density of states (8 atoms, 8×8×8 k-mesh, 2,940-point k-mesh for the density of states, spin-polarised): 3.0 min on 16 vCPUs (Intel Xeon)."]}}